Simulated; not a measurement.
{"formula": "CsCuBe2F8", "space_group": "R-3", "property": "refractive index and optical absorption", "method": {"name": "r²SCAN by independent particles, moved to HSE06's gap, without excitons, local fields, phonons or spin–orbit coupling", "program": "dft", "known_error": "We have no test on magnets, and in our tests on 54 other crystals with direct gaps over 1.2 eV, it missed the refractive index measured below the gap by 3% on average."}, "notes": ["In a magnet one shift for all transitions is crude, and those within an ion's own shell, which colour many such crystals, are missing.", "The onsets share the error of HSE06's gap. In our tests on 44 magnetic insulators of 3d metals, HSE06 missed the measured gap, mostly an edge of absorption, by 0.7 eV on average, and was usually too wide.", "Coordinates of k are in the reciprocal axes of the conventional cell.", "The remaining notes are on the crystal's structure and ground state.", "r²SCAN can choose the wrong magnetic order, or give one to a crystal that really has none."], "caution": "The crystal's structure or ground state is in some doubt; see the notes after the results.", "structure": {"cell": {"a": 4.793, "c": 25.881}, "sites": [["Cs", "3a", 0, 0, 0], ["Cu", "3b", 0, 0, 0.5], ["Be", "6c", 0, 0, 0.2298], ["F", "6c", 0, 0, 0.2875], ["F", "18f", 0.0061, 0.3779, 0.8761]], "relaxed_in": "r²SCAN", "starting_structure": "a calculated one from the Alexandria database"}, "values": {"refractive_index_at_long_wavelengths": 1.54, "electronic_permittivity": 2.38, "refractive_index_at_589_nm": 1.6, "refractive_index_at_589_nm_by_polarisation": {"across c": 1.58, "along c": 1.63}, "birefringence_at_long_wavelengths": 0.029, "birefringence_at_589_nm": 0.045, "abbe_number": 9.6, "onset_of_direct_absorption_at_1_per_μm_eV": 3.25, "onset_above_band_gap_eV": 0.01, "onset_of_direct_absorption_at_10_per_μm_eV": 3.27, "direct_absorption_at_589_nm_per_μm": 0, "efficiency_of_an_ideal_solar_cell_0.5_μm_thick_by_direct_absorption_percent": 2.4}, "ground_state": {"method": "r²SCAN", "program": "dft", "energy_above_hull_meV_per_atom": 17, "magnetic_order": "ferromagnetic", "kind_of_order_is_decided_in_this_method": false}, "notes_on_the_results": {"notes": ["Every transition is moved up by 1.45 eV, which makes the least direct gap 3.25 eV, as in HSE06. That is also its band gap, to within 0.02 eV.", "The transition across r²SCAN's least direct gap, at the zone-boundary point k = (0, 0.5, 1), is weak: its Kane energy 2|p|²/m is 0.05 eV, as a mean over polarisations (0.04 across c and 0.06 along c). No transition at that point up to 3.0 eV higher has a mean Kane energy of 1 eV. But absorption is strong just above that gap, so the transition across the least direct gap doesn't describe the edge.", "Up to 10 eV, the mean ε₂, smoothed by 0.1 eV, has peaks of 2.0 at 3.4 eV, 2.0 at 4.7 eV, 1.3 at 6.7 eV and 0.84 at 7.3 eV.", "The remaining notes are on the crystal's structure and ground state.", "The magnetic order is undecided, since the lowest states are too close to rank with confidence.", "Without a U, the gap in r²SCAN of a compound with moments on an open d shell can be several times too narrow."]}, "run_times": {"this_property": ["HSE06 single point with band energies (12 atoms, 49 k-points, bands at 3 k-points, spin-polarised): 29 s on 16 vCPUs (Intel Xeon).", "r²SCAN single point with independent-particle optics (12 atoms, 256 k-points, 82 bands, k·p interpolation between the k-points, spin-polarised): 26 s on 16 vCPUs (Intel Xeon).", "r²SCAN single point with independent-particle optics (12 atoms, 256 k-points, 1 k-point for the optics, 18 empty bands, spin-polarised): 32 s on 16 vCPUs (Intel Xeon).", "Together these used 23 vCPU-minutes."]}}